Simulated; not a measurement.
{"series": "Exchange of Cl in MCl2 with H2O, in the gas", "what_changes": "the central atom, M", "about": "These values are gathered from the members' own records, and the series may have further members that aren't given here. A pair of members is compared in the methods that have both. The methods disagree on it if two put it in opposite orders, each by more than any stated margin, and it's otherwise too close to tell if one is within that margin. Signs are counted likewise. A percentage is null where the mean size is within the margin. Agreement between methods doesn't show that they're right.", "quantities": [{"quantity": "the reaction's enthalpy at 298 K, in kJ/mol", "methods_and_checks": ["Single points, in Gaussian bases, on PBE0-D3(BJ) structures, with shared vibrational and spin–orbit terms. CCSD(T) is in a triple-zeta basis, with MP2's correction to quadruple zeta. A member may never have been made. The check that follows covers only the members that are marked as within it. On 30 measured exchange enthalpies (nearly all the mean, per ligand, of replacing all of a centre's halides, methyls or hydrides with HF or water), ωB97M-V is off by a mean of 5 kJ/mol (11%), and passes the marks that were set beforehand."], "members": [{"member": "ZnCl2", "ωB97M-V": 86.6, "PBE0-D3(BJ)": 89.6, "r²SCAN-D4": 83.6, "ωB97M(2)": 82.6, "CCSD(T)": 82.2}, {"member": "SnCl2", "ωB97M-V": 51.2, "PBE0-D3(BJ)": 57.5, "r²SCAN-D4": 50.9, "ωB97M(2)": 47.7, "CCSD(T)": 50.7}, {"member": "SeCl2", "ωB97M-V": 34.1, "PBE0-D3(BJ)": 38.8, "r²SCAN-D4": 33.4, "ωB97M(2)": 30.8, "CCSD(T)": 34.8}, {"member": "TeCl2", "ωB97M-V": 44.4, "PBE0-D3(BJ)": 49.5, "r²SCAN-D4": 42.7, "ωB97M(2)": 40.6, "CCSD(T)": 43.7}], "agreement": {"margin": 4.0, "all methods": {"on_each_member's_sign": {"agree": 4, "disagree": 0}, "on_each_pair's_order": {"agree": 6, "disagree": 0}}, "PBE0-D3(BJ) against ωB97M-V": {"on_each_member's_sign": {"agree": 4, "disagree": 0}, "on_each_pair's_order": {"agree": 6, "disagree": 0}, "mean_difference": 4.77, "mean_absolute_difference_as_percent_of_the_mean_size": 8.8, "mean_absolute_difference_in_changes_between_members_as_percent_of_their_mean_size": 6.3}, "r²SCAN-D4 against ωB97M-V": {"on_each_member's_sign": {"agree": 4, "disagree": 0}, "on_each_pair's_order": {"agree": 6, "disagree": 0}, "mean_difference": -1.43, "mean_absolute_difference_as_percent_of_the_mean_size": 2.6, "mean_absolute_difference_in_changes_between_members_as_percent_of_their_mean_size": 5.5}, "ωB97M(2) against ωB97M-V": {"on_each_member's_sign": {"agree": 4, "disagree": 0}, "on_each_pair's_order": {"agree": 6, "disagree": 0}, "mean_difference": -3.65, "mean_absolute_difference_as_percent_of_the_mean_size": 6.7, "mean_absolute_difference_in_changes_between_members_as_percent_of_their_mean_size": 1.5}, "CCSD(T) against ωB97M-V": {"on_each_member's_sign": {"agree": 4, "disagree": 0}, "on_each_pair's_order": {"agree": 6, "disagree": 0}, "mean_difference": -1.22, "mean_absolute_difference_as_percent_of_the_mean_size": 2.9, "mean_absolute_difference_in_changes_between_members_as_percent_of_their_mean_size": 9.4}}}, {"quantity": "the saddle point's enthalpy over the separate reactants at 298 K, in kJ/mol", "methods_and_checks": ["Single points, in Gaussian bases, on PBE0-D3(BJ) structures, with shared vibrational and spin–orbit terms. CCSD(T) is in a triple-zeta basis, with MP2's correction to quadruple zeta. A member may never have been made. The check that follows covers only the members that are marked as within it. A check on 9 measured activation energies (of β-hydride elimination from alkyls of B, Al and Ga, and of the decay of SiH4, Si2H6 and GeH4) missed its marks, as only 5 gave a saddle in PBE0. With ωB97M-V added for such saddles, 9 of the same cases give one, and ωB97M-V is off by a mean of 10 kJ/mol (6.3%), and most on Si2H6, whose saddle lies under its products. Its changes between like molecules are 83% off, and too few are clear for a verdict. Any complex of the two reactants isn't calculated here. Where a Lewis acid meets a base such as NH3 or H2O, the barrier from their complex can be higher by 100 kJ/mol or more."], "members": [{"member": "ZnCl2", "note": "PBE0-D3(BJ) gave no saddle here that could be followed down to both sides, so for this barrier the structures and vibrations of the saddle and the reactants are ωB97M-V's. In enthalpy the saddle lies below the separate products, so parting those takes more than this barrier.", "ωB97M-V": 56.0, "PBE0-D3(BJ)": 51.8, "r²SCAN-D4": 42.4, "ωB97M(2)": 54.8, "CCSD(T)": 50.5}, {"member": "SnCl2", "note": "PBE0-D3(BJ) gave no saddle here that could be followed down to both sides, so for this barrier the structures and vibrations of the saddle and the reactants are ωB97M-V's. In enthalpy the saddle lies below the separate products, so parting those takes more than this barrier.", "ωB97M-V": 24.2, "PBE0-D3(BJ)": 23.8, "r²SCAN-D4": 15.3, "ωB97M(2)": 23.5, "CCSD(T)": 26.3}, {"member": "SeCl2", "ωB97M-V": 84.4, "PBE0-D3(BJ)": 73.0, "r²SCAN-D4": 61.8, "ωB97M(2)": 86.2, "CCSD(T)": 92.2}, {"member": "TeCl2", "ωB97M-V": 52.5, "PBE0-D3(BJ)": 43.9, "r²SCAN-D4": 33.4, "ωB97M(2)": 53.1, "CCSD(T)": 57.3}], "agreement": {"margin": 4.0, "all methods": {"on_each_member's_sign": {"agree": 4, "disagree": 0}, "on_each_pair's_order": {"agree": 5, "disagree": 1}}, "PBE0-D3(BJ) against ωB97M-V": {"on_each_member's_sign": {"agree": 4, "disagree": 0}, "on_each_pair's_order": {"agree": 5, "disagree": 0, "too_close_to_tell": 1}, "mean_difference": -6.15, "mean_absolute_difference_as_percent_of_the_mean_size": 11.3, "mean_absolute_difference_in_changes_between_members_as_percent_of_their_mean_size": 20.3}, "r²SCAN-D4 against ωB97M-V": {"on_each_member's_sign": {"agree": 4, "disagree": 0}, "on_each_pair's_order": {"agree": 5, "disagree": 0, "too_close_to_tell": 1}, "mean_difference": -16.1, "mean_absolute_difference_as_percent_of_the_mean_size": 29.6, "mean_absolute_difference_in_changes_between_members_as_percent_of_their_mean_size": 25.3}, "ωB97M(2) against ωB97M-V": {"on_each_member's_sign": {"agree": 4, "disagree": 0}, "on_each_pair's_order": {"agree": 5, "disagree": 0, "too_close_to_tell": 1}, "mean_difference": 0.125, "mean_absolute_difference_as_percent_of_the_mean_size": 2.0, "mean_absolute_difference_in_changes_between_members_as_percent_of_their_mean_size": 5.6}, "CCSD(T) against ωB97M-V": {"on_each_member's_sign": {"agree": 4, "disagree": 0}, "on_each_pair's_order": {"agree": 5, "disagree": 0, "too_close_to_tell": 1}, "mean_difference": 2.3, "mean_absolute_difference_as_percent_of_the_mean_size": 9.3, "mean_absolute_difference_in_changes_between_members_as_percent_of_their_mean_size": 23.1}}}]}